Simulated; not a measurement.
{"series": "Exchange of hydroxide, oxide or water for C₆H₉N₃O₂, to give M(IV) with 1 × L-histidinate, at a net charge of 0", "what_changes": "the element M", "about": "These values are gathered from the members' own records, and the series may have further members that aren't given here. A pair of members is compared in the methods that have both. The methods disagree on it if two put it in opposite orders, each by more than any stated margin, and it's otherwise too close to tell if one is within that margin. Signs are counted likewise. A percentage is null where the mean size is within the margin. Agreement between methods doesn't show that they're right.", "quantities": [{"quantity": "log₁₀ K of exchange, with 12 outer waters", "methods_and_checks": ["Single points in def2-TZVPD and SMD water, with any CCSD(T) in a local approximation (DLPNO) and near its basis limit, on B3LYP-D4's structures and vibrations of the lowest forms that a learned potential proposed, at 25 °C. Any CCSD(T) has ωB97M-V's outer waters. All methods share their arrangements, which scatter by about 6 kJ/mol a solute, so small differences between members may be chance. We found too few measured constants of this sort to check it. As a rough guide, this is the check of our binding constants. Against 553 binding constants that were measured, or follow from measured constants, ωB97M-V's values with 12 outer waters were 2.5 powers of ten off on average (50% of their mean size), with a mean error of +1.8."], "members": [{"member": "Ti", "note": "[Ti(OH)₄(H₂O)₂] + C₆H₉N₃O₂ ⇌ [Ti(C₆H₈N₃O₂)(OH)₃] + 3 H₂O.", "ωB97M-V": 8.0, "PBE0-D3(BJ)": 9.6, "r²SCAN-D4": 6.8}, {"member": "Zr", "note": "[Zr(OH)₄(H₂O)₂] + C₆H₉N₃O₂ ⇌ [Zr(C₆H₈N₃O₂)(OH)₃(H₂O)] + 2 H₂O.", "ωB97M-V": 4.0, "PBE0-D3(BJ)": 3.2, "r²SCAN-D4": 1.7}, {"member": "Hf", "note": "[Hf(OH)₄(H₂O)₂] + C₆H₉N₃O₂ ⇌ [Hf(C₆H₈N₃O₂)(OH)₃(H₂O)] + 2 H₂O.", "ωB97M-V": 3.2, "PBE0-D3(BJ)": 2.6, "r²SCAN-D4": 1.9}], "agreement": {"margin": 0.5, "all methods": {"on_each_member's_sign": {"agree": 3, "disagree": 0}, "on_each_pair's_order": {"agree": 2, "disagree": 0, "too_close_to_tell": 1}}, "PBE0-D3(BJ) against ωB97M-V": {"on_each_member's_sign": {"agree": 3, "disagree": 0}, "on_each_pair's_order": {"agree": 3, "disagree": 0}, "mean_difference": 0.0667, "mean_absolute_difference_as_percent_of_the_mean_size": 19.7, "mean_absolute_difference_in_changes_between_members_as_percent_of_their_mean_size": 50.0}, "r²SCAN-D4 against ωB97M-V": {"on_each_member's_sign": {"agree": 3, "disagree": 0}, "on_each_pair's_order": {"agree": 2, "disagree": 0, "too_close_to_tell": 1}, "mean_difference": -1.6, "mean_absolute_difference_as_percent_of_the_mean_size": 31.6, "mean_absolute_difference_in_changes_between_members_as_percent_of_their_mean_size": 22.9}}}, {"quantity": "log₁₀ K of exchange, with no outer waters", "methods_and_checks": ["Single points in def2-TZVPD and SMD water, with any CCSD(T) in a local approximation (DLPNO) and near its basis limit, on B3LYP-D4's structures and vibrations of the lowest forms that a learned potential proposed, at 25 °C. Each species' form was chosen by ωB97M-V, allowing for outer waters, and so needn't be its lowest without them, or in another method. We found too few measured constants of this sort to check it. As a rough guide, this is the check of our binding constants. Against 553 binding constants that were measured, or follow from measured constants, ωB97M-V's values with no outer waters were 9.3 powers of ten off on average (185% of their mean size), with a mean error of +9.3."], "members": [{"member": "Ti", "note": "[Ti(OH)₄(H₂O)₂] + C₆H₉N₃O₂ ⇌ [Ti(C₆H₈N₃O₂)(OH)₃] + 3 H₂O.", "ωB97M-V": 13.3, "PBE0-D3(BJ)": 13.6, "r²SCAN-D4": 11.2, "LC-ωPBE-D3(BJ)": 15.6}, {"member": "Zr", "note": "[Zr(OH)₄(H₂O)₂] + C₆H₉N₃O₂ ⇌ [Zr(C₆H₈N₃O₂)(OH)₃] + 3 H₂O.", "ωB97M-V": 10.8, "PBE0-D3(BJ)": 11.0, "r²SCAN-D4": 8.9, "LC-ωPBE-D3(BJ)": 12.7}, {"member": "Hf", "note": "[Hf(OH)₄(H₂O)₂] + C₆H₉N₃O₂ ⇌ [Hf(C₆H₈N₃O₂)(OH)₃(H₂O)] + 2 H₂O.", "ωB97M-V": 7.7, "PBE0-D3(BJ)": 6.7, "r²SCAN-D4": 5.7, "LC-ωPBE-D3(BJ)": 8.3}], "agreement": {"margin": 0.5, "all methods": {"on_each_member's_sign": {"agree": 3, "disagree": 0}, "on_each_pair's_order": {"agree": 3, "disagree": 0}}, "PBE0-D3(BJ) against ωB97M-V": {"on_each_member's_sign": {"agree": 3, "disagree": 0}, "on_each_pair's_order": {"agree": 3, "disagree": 0}, "mean_difference": -0.167, "mean_absolute_difference_as_percent_of_the_mean_size": 4.7, "mean_absolute_difference_in_changes_between_members_as_percent_of_their_mean_size": 23.2}, "r²SCAN-D4 against ωB97M-V": {"on_each_member's_sign": {"agree": 3, "disagree": 0}, "on_each_pair's_order": {"agree": 3, "disagree": 0}, "mean_difference": -2.0, "mean_absolute_difference_as_percent_of_the_mean_size": 18.9, "mean_absolute_difference_in_changes_between_members_as_percent_of_their_mean_size": 3.6}, "LC-ωPBE-D3(BJ) against ωB97M-V": {"on_each_member's_sign": {"agree": 3, "disagree": 0}, "on_each_pair's_order": {"agree": 3, "disagree": 0}, "mean_difference": 1.6, "mean_absolute_difference_as_percent_of_the_mean_size": 15.1, "mean_absolute_difference_in_changes_between_members_as_percent_of_their_mean_size": 30.4}}}, {"quantity": "the product's shortest bond from the centre to that ligand, in Å", "methods_and_checks": ["B3LYP-D4 in C-PCM water, with no outer waters. Each species' form was chosen by ωB97M-V, allowing for outer waters, and so needn't be its lowest without them, or in another method."], "members": [{"member": "Ti", "note": "In [Ti(C₆H₈N₃O₂)(OH)₃].", "B3LYP-D4": 2.066}, {"member": "Zr", "note": "In [Zr(C₆H₈N₃O₂)(OH)₃].", "B3LYP-D4": 2.194}, {"member": "Hf", "note": "In [Hf(C₆H₈N₃O₂)(OH)₃(H₂O)].", "B3LYP-D4": 2.223}]}]}